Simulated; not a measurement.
{"material": "amorphous SiO₂/largely crystalline HfO₂ with an oxide layer of 50% Ba and 50% In", "family": "dipole layers between amorphous silica and largely crystalline hafnia", "design": {"dopant": "In", "codopant": "Ba", "share": 50}, "added_cations_1e14_per_cm2": {"Ba": 3.63, "In": 3.63}, "method": "Learned potentials made this structure. NEP89 quenched the two films, and PET-MAD relaxed them, and then, with every mass set to 25 u, melted the middle of the stack at 5000 K, held it at 3200 K for 4.5 ps, cooled it to 1400 K in 9 ps and then to 100 K, and relaxed it. r²SCAN at 500 eV (PAW, Γ point, dipole correction) then relaxed it for up to 12 steps, towards 0.12 eV/Å. Atoms tagged 0 stayed where the potentials put them, and those tagged 2 moved as one body. The undoped stacks' and crystalline oxides' values were calculated beforehand in the DFT code, with the same PAW files. A threshold shift is the vacuum step of a blank, which is the same stack with a layer of HfO₂, less this stack's.", "check_against_measurements": "This method missed its check: for six elements, differences between mean shifts were 0.32 V off, where 0.25 was allowed and predicting no change gives 0.44. That supports a large change's direction, and not its size. The other quantities are unchecked. No measured shift was compared for Ba. No measured shift was compared for In.", "limits": "There is no silicon channel, gate metal or fixed charge, and the layer was put at the interface by hand. The potentials have no explicit long-range electrostatics. PET-MAD's energies favour large dipoles more than r²SCAN's do, so it probably exaggerates differences between layers. The slab's free faces can set its gap. The melt's height is fixed by an assumed volume for each oxide, which the added thickness mostly repeats.", "note": "This is one small glass. Its step scatters from glass to glass by 0.6 to 1.2 V, depending on the layer, so only the mean of many is a prediction. A state's shares are as the DFT code divides it among the atoms, and another division would give other shares.", "zero_of_the_shifts": "The blank only adds HfO₂ to HfO₂, which should shift nothing, yet its vacuum step lies 0.26 ± 0.05 V from that of the stack with no layer, for an unknown cause. So the zero of these shifts is unsure by about that much, and those from the blank were mostly more negative than the measured ones.", "threshold_shift_of_all_cells_V": {"mean": -0.942, "standard_error": 0.076, "cells": 127, "mean_from_the_stack_with_no_layer": -0.672}, "r2SCAN": {"vacuum_step_hafnia_less_silica_eV": -1.866, "slab_gap_eV": 2.905, "highest_filled_state_shares": {"O": 0.94, "Si": 0.04, "Hf": 0.0, "In": 0.0, "Ba": 0.02}, "lowest_empty_state_shares": {"O": 0.59, "Si": 0.04, "Hf": 0.04, "In": 0.27, "Ba": 0.06}, "threshold_shift_V": 0.576, "largest_force_left_eV_per_angstrom": 0.108, "dopants": {"Ba": {"effective_coordination_number": 4.84, "oxygen_bond_angstrom": 2.7, "share_of_its_oxygens_on_Si": 0.79, "share_of_its_oxygens_on_Hf": 0.26}, "In": {"effective_coordination_number": 4.41, "oxygen_bond_angstrom": 2.099, "share_of_its_oxygens_on_Si": 0.69, "share_of_its_oxygens_on_Hf": 0.31}}, "Si_O_Si_bridges": 40, "oxygens_on_one_Si": 16, "O_O_bonds": 0}, "structure_from_the_learned_potentials": {"cell_angstrom": [10.5, 10.5, 29.0], "elements": "O O O Si O Si Si Si Si O O O Si O O Si O O Si O Si O O Si O Si O Si O Si O O O O O Si O O Si O Si O O O O O O Si O O O O O O O Si O Si Si Si Si O Si O O O O O Si O O O O Hf O Hf Hf O O O O O O O O O Hf Hf O O O Hf O Hf O O O O Hf O Hf O O O Hf O Hf Hf O O O O Hf Hf Hf O Hf Hf O Hf O O O Hf Hf Hf O O O Hf O Hf O O O O O O O O Hf O O O In Ba O In O Ba O O Ba O O In O O O Ba O In", "tags": "101001111001011111000011000010001111110101010010000100011110101101010100221221221222211121211122222122112111212212211112111122121221112121111222111111111111111111", "positions_angstrom": [[3.315, 3.765, 10.145], [8.64, 5.703, 7.351], [2.06, 9.791, 9.062], [5.654, 4.928, 6.541], [6.681, 10.021, 8.651], [5.394, 0.408, 8.512], [2.159, 4.607, 14.918], [3.142, 7.326, 11.285], [1.992, 3.418, 9.343], [6.353, 4.644, 7.988], [8.553, 8.902, 7.233], [2.976, 4.458, 16.314], [1.719, 0.686, 8.332], [10.253, 8.394, 15.297], [9.247, 8.666, 11.935], [9.417, 7.053, 12.08], [4.37, 9.733, 7.977], [0.735, 10.35, 11.615], [2.967, 1.622, 5.763], [2.766, 3.223, 5.452], [8.082, 9.222, 8.73], [2.188, 3.916, 7.821], [7.74, 7.884, 9.487], [2.149, 10.084, 12.376], [8.873, 7.211, 5.204], [7.969, 4.474, 8.198], [9.904, 9.843, 5.192], [2.728, 4.519, 6.406], [9.858, 6.415, 10.622], [0.227, 0.651, 5.733], [0.451, 7.987, 6.574], [4.494, 1.259, 5.27], [0.501, 0.711, 15.776], [9.27, 10.033, 9.629], [8.17, 4.379, 9.755], [3.285, 8.784, 8.678], [1.494, 1.865, 9.42], [6.097, 0.418, 12.22], [8.563, 2.838, 5.81], [3.39, 0.461, 11.875], [8.208, 5.837, 5.78], [4.915, 1.062, 9.908], [2.876, 1.287, 7.357], [2.041, 10.21, 13.993], [8.455, 3.114, 7.424], [5.592, 3.574, 5.676], [2.523, 8.457, 12.311], [9.53, 8.482, 6.02], [0.432, 0.506, 7.349], [6.58, 5.996, 5.733], [1.726, 0.815, 5.071], [8.09, 6.246, 12.523], [4.114, 5.325, 6.667], [0.811, 6.047, 8.36], [7.326, 1.817, 5.395], [9.632, 10.055, 11.219], [7.452, 2.42, 13.47], [4.84, 1.188, 11.527], [7.501, 0.887, 13.001], [1.43, 6.865, 7.108], [1.971, 10.49, 15.65], [1.761, 5.754, 5.957], [0.663, 5.85, 9.927], [0.754, 4.221, 10.11], [8.563, 4.352, 5.124], [1.93, 6.5, 10.664], [5.712, 1.647, 7.508], [3.886, 8.129, 10.06], [5.797, 2.002, 5.938], [0.062, 6.688, 13.141], [2.737, 7.598, 7.738], [9.898, 2.016, 5.429], [8.194, 3.072, 22.116], [9.668, 10.071, 23.5], [2.338, 8.955, 16.191], [9.67, 3.072, 23.5], [1.831, 8.321, 22.397], [9.156, 6.872, 18.782], [0.464, 4.82, 23.868], [2.944, 6.571, 22.113], [1.467, 10.215, 18.282], [5.665, 6.573, 21.919], [8.523, 1.323, 23.929], [3.272, 4.822, 23.927], [8.192, 6.575, 22.117], [4.081, 3.022, 18.16], [5.444, 3.068, 19.78], [2.723, 8.376, 18.294], [0.463, 8.322, 23.871], [6.601, 10.143, 18.272], [5.664, 10.072, 21.919], [5.284, 10.025, 19.82], [9.606, 1.586, 19.635], [0.324, 6.425, 19.748], [0.418, 3.071, 21.912], [5.712, 1.321, 23.876], [2.946, 3.072, 22.112], [8.524, 8.324, 23.929], [4.418, 3.07, 23.503], [4.283, 1.323, 19.972], [7.081, 1.323, 22.404], [3.271, 1.322, 23.926], [4.313, 4.835, 19.852], [7.717, 10.345, 14.178], [7.083, 4.822, 22.403], [6.975, 3.046, 18.397], [5.317, 6.605, 19.759], [0.271, 10.255, 19.802], [0.415, 10.07, 21.913], [6.798, 4.83, 20.309], [0.416, 6.572, 21.914], [8.524, 4.824, 23.928], [7.751, 8.306, 18.329], [7.079, 8.323, 22.406], [1.833, 4.82, 22.397], [1.254, 8.327, 20.092], [2.953, 4.908, 18.247], [2.936, 1.313, 18.372], [9.613, 4.632, 19.856], [4.415, 10.071, 23.503], [1.318, 2.914, 18.044], [4.096, 8.292, 19.989], [1.665, 4.794, 20.164], [8.036, 4.928, 18.61], [1.832, 1.322, 22.396], [9.668, 6.572, 23.5], [3.955, 10.026, 18.227], [5.713, 4.821, 23.873], [0.601, 4.114, 15.03], [4.416, 6.57, 23.503], [5.667, 3.071, 21.918], [7.923, 1.148, 18.571], [6.683, 6.448, 18.207], [9.093, 9.737, 18.907], [3.27, 8.322, 23.925], [6.695, 8.301, 20.222], [0.463, 1.322, 23.868], [6.788, 1.295, 20.321], [3.972, 6.676, 18.087], [1.63, 1.379, 20.256], [0.409, 3.095, 19.837], [2.943, 10.072, 22.113], [8.192, 10.073, 22.116], [5.711, 8.322, 23.878], [9.103, 10.043, 15.628], [8.797, 6.349, 15.197], [4.884, 2.652, 12.188], [1.418, 7.779, 14.406], [7.892, 8.474, 16.442], [6.424, 6.266, 10.467], [8.776, 0.784, 11.893], [9.041, 4.323, 17.035], [9.155, 3.63, 11.919], [3.04, 1.078, 16.228], [2.949, 3.604, 13.873], [3.585, 4.254, 12.072], [8.687, 1.371, 16.736], [2.453, 6.087, 14.372], [1.49, 6.497, 18.152], [5.018, 2.448, 15.087], [4.155, 6.265, 11.936], [10.322, 2.733, 16.386]]}, "structure_after_r2SCAN": {"cell_angstrom": [10.5, 10.5, 29.0], "elements": "O O O Si O Si Si Si Si O O O Si O O Si O O Si O Si O O Si O Si O Si O Si O O O O O Si O O Si O Si O O O O O O Si O O O O O O O Si O Si Si Si Si O Si O O O O O Si O O O O Hf O Hf Hf O O O O O O O O O Hf Hf O O O Hf O Hf O O O O Hf O Hf O O O Hf O Hf Hf O O O O Hf Hf Hf O Hf Hf O Hf O O O Hf Hf Hf O O O Hf O Hf O O O O O O O O Hf O O O In Ba O In O Ba O O Ba O O In O O O Ba O In", "tags": "101001111001011111000011000010001111110101010010000100011110101101010100221221221222211121211122222122112111212212211112111122121221112121111222111111111111111111", "positions_angstrom": [[3.292, 3.79, 10.148], [8.64, 5.703, 7.351], [2.048, 9.788, 9.062], [5.654, 4.928, 6.541], [6.681, 10.021, 8.651], [5.39, 0.405, 8.506], [1.834, 4.382, 14.848], [3.079, 7.278, 11.306], [1.979, 3.419, 9.337], [6.353, 4.644, 7.988], [8.553, 8.902, 7.233], [2.614, 4.145, 16.253], [1.719, 0.686, 8.332], [9.974, 8.18, 15.129], [9.258, 8.601, 11.944], [9.312, 6.976, 11.99], [4.372, 9.707, 8.002], [0.695, 10.31, 11.568], [2.967, 1.622, 5.763], [2.766, 3.223, 5.452], [8.082, 9.222, 8.73], [2.188, 3.916, 7.821], [7.713, 7.894, 9.499], [2.084, 10.026, 12.354], [8.873, 7.211, 5.204], [7.969, 4.474, 8.198], [9.904, 9.843, 5.192], [2.728, 4.519, 6.406], [9.788, 6.412, 10.526], [0.227, 0.651, 5.733], [0.451, 7.987, 6.574], [4.494, 1.259, 5.27], [0.173, 0.513, 15.647], [9.256, 10.019, 9.634], [8.147, 4.374, 9.756], [3.268, 8.776, 8.694], [1.5, 1.861, 9.422], [6.05, 0.405, 12.11], [8.563, 2.838, 5.81], [3.353, 0.35, 11.839], [8.208, 5.837, 5.78], [4.848, 1.085, 9.871], [2.876, 1.287, 7.357], [1.936, 10.226, 13.946], [8.455, 3.114, 7.424], [5.592, 3.574, 5.676], [2.428, 8.386, 12.346], [9.53, 8.482, 6.02], [0.432, 0.506, 7.349], [6.58, 5.996, 5.733], [1.726, 0.815, 5.071], [7.952, 6.218, 12.407], [4.114, 5.325, 6.667], [0.811, 6.047, 8.36], [7.326, 1.817, 5.395], [9.595, 10.002, 11.225], [7.396, 2.359, 13.456], [4.756, 1.158, 11.49], [7.407, 0.83, 12.973], [1.43, 6.865, 7.108], [1.659, 10.323, 15.572], [1.761, 5.754, 5.957], [0.616, 5.822, 9.911], [0.716, 4.196, 10.094], [8.563, 4.352, 5.124], [1.866, 6.451, 10.698], [5.712, 1.647, 7.508], [3.821, 8.099, 10.092], [5.797, 2.002, 5.938], [-0.075, 6.467, 13.039], [2.737, 7.598, 7.738], [9.898, 2.016, 5.429], [7.702, 2.792, 22.03], [9.176, 9.791, 23.414], [2.001, 8.769, 16.079], [9.177, 2.791, 23.414], [1.338, 8.041, 22.311], [8.693, 6.593, 18.7], [-0.029, 4.539, 23.782], [2.451, 6.291, 22.026], [1.004, 9.937, 18.188], [5.172, 6.293, 21.833], [8.03, 1.042, 23.843], [2.779, 4.541, 23.841], [7.7, 6.294, 22.03], [3.632, 2.75, 18.135], [5.001, 2.793, 19.697], [2.288, 8.103, 18.227], [-0.029, 8.042, 23.785], [6.154, 9.854, 18.162], [5.171, 9.791, 21.833], [4.848, 9.748, 19.735], [9.148, 1.296, 19.575], [-0.138, 6.144, 19.651], [-0.075, 2.79, 21.826], [5.219, 1.041, 23.79], [2.453, 2.791, 22.026], [8.031, 8.043, 23.843], [3.925, 2.79, 23.416], [3.835, 1.043, 19.926], [6.588, 1.042, 22.318], [2.778, 1.042, 23.84], [3.849, 4.568, 19.783], [7.47, 10.243, 14.131], [6.59, 4.542, 22.316], [6.533, 2.756, 18.308], [4.866, 6.327, 19.662], [-0.188, 9.971, 19.712], [-0.078, 9.79, 21.827], [6.337, 4.561, 20.204], [-0.077, 6.292, 21.828], [8.032, 4.544, 23.842], [7.302, 8.028, 18.199], [6.586, 8.043, 22.32], [1.34, 4.54, 22.311], [0.795, 8.044, 20.005], [2.501, 4.62, 18.181], [2.485, 1.047, 18.347], [9.146, 4.344, 19.727], [3.922, 9.791, 23.417], [0.867, 2.679, 17.972], [3.633, 8.008, 19.91], [1.191, 4.512, 20.09], [7.578, 4.656, 18.482], [1.339, 1.042, 22.31], [9.176, 6.292, 23.414], [3.5, 9.754, 18.185], [5.22, 4.541, 23.787], [0.258, 3.931, 14.946], [3.923, 6.29, 23.417], [5.174, 2.79, 21.832], [7.49, 0.855, 18.483], [6.224, 6.182, 18.091], [8.623, 9.442, 18.864], [2.778, 8.041, 23.839], [6.232, 8.021, 20.129], [-0.03, 1.042, 23.782], [6.332, 1.003, 20.228], [3.516, 6.402, 18.002], [1.165, 1.103, 20.172], [-0.066, 2.814, 19.754], [2.45, 9.792, 22.027], [7.699, 9.792, 22.03], [5.218, 8.041, 23.792], [8.822, 9.799, 15.557], [8.54, 6.112, 15.055], [4.718, 2.584, 12.239], [1.202, 7.576, 14.327], [7.606, 8.216, 16.338], [6.314, 6.254, 10.38], [8.736, 0.701, 11.938], [8.587, 4.068, 16.901], [9.114, 3.566, 11.906], [2.679, 0.886, 16.252], [2.601, 3.406, 13.761], [3.445, 4.222, 12.099], [8.361, 1.098, 16.718], [2.231, 5.872, 14.389], [1.028, 6.207, 18.062], [4.641, 2.208, 15.03], [4.083, 6.222, 11.98], [9.925, 2.513, 16.264]]}, "run_times": ["melt and quench of 2 cells with the learned potential PET-MAD, 64 runs (162 atoms): 2,210 to 11,181 s each on 4 vCPUs (AMD EPYC, Intel Xeon).", "r²SCAN relaxation, 127 runs (162 atoms): 112 to 1,257 s each on 16 vCPUs (AMD EPYC, Intel Xeon).", "HSE06 single point, 4 runs (162 atoms): 539 to 985 s each on 16 vCPUs (AMD EPYC, Intel Xeon)."]}